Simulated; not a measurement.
{"material": "amorphous Hf₀.₉La₀.₁O₁.₆₇N₀.₁₉ on 3C-SiC", "family": "amorphous insulators on silicon, germanium and other cubic channels", "design": {"channel": "3C-SiC", "host": "Hf", "guest": "La", "share": 0.1, "nitrogen": 0.1}, "what": "one periodic stack of partly crystallised Hf₀.₉La₀.₁O₁.₆₇N₀.₁₉ and 3C-SiC(001), with two interfaces", "formula": "Hf25La3C60N7O64Si70", "method": "A stack is periodic, with two abrupt interfaces on 3C-SiC(001), and has no native oxide, interlayer, hydrogen or fixed charge. Both of the channel's faces end in Si. The insulator has just enough extra anions to take the electrons of the faces' cut bonds. The insulator was melted and quenched between the faces by the learned potential PET-MAD, with every mass set to 25 u, under restraints that keep the channel whole, its back bonds free of anions, the anions apart and the film unpolarised. Then r²SCAN relaxed it for up to about eight steps at one k-point, with the channel's inner planes held, and lined up the two sides by the potentials at their atoms. The insulator's edges are medians over 6 cells of the glass alone, which PET-MAD quenched and r²SCAN relaxed. They are from PBE0 with 1/ε∞ of exact exchange, in one snapshot of PET-MAD's zero-point and 300 K vibrations. The channel's edges are HSE06's at r²SCAN's lattice, with the valence edge raised as spin–orbit coupling raises r²SCAN's. The code is our DFT code, but for the channel's lattice and spin–orbit shift and the glass's ε∞, which are VASP's.", "check_against_measurements": {"summary": "This method failed its check, against internal photoemission from one group on 12 channels and photoemission from seven groups on silicon. Between channels, a change in the insulator's conduction edge over the channel's valence edge was 0.68 eV off (root mean square), where 0.5 was allowed and predicting no change gives 0.70. A change of insulator was 0.69 eV off for electrons, against 0.64, and 0.87 for holes, against 0.92. Without silica, both were about twice as far off as predicting no change. Against internal photoemission, the conduction edges of insulators other than silica lay 0.5 eV too low on silicon, on average, and 0.5 eV too high on germanium. Barriers for holes were 0.7 eV too high on average, and Al₂O₃'s and HfO₂'s on silicon 0.9 to 2.3 eV too high. Nine of the alloy channels weren't compared, SiGe among them. The channel's gap, which the barrier for electrons subtracts, is unchecked, as are the density, the permittivity and the bonds.", "properties": {}}, "caveats": ["The potential feels no long-range field, and it sets where the ions near the interface end up, and so the interface's dipole. Melting eight pairs again in r²SCAN moved their mean barriers by up to 0.7 eV, and the standard errors leave that out.", "A stack has a gap if r²SCAN gives it over 0.3 eV at its one k-point. The others are averaged in, and the mean is unsound if they are the majority.", "By our own rule, a cell is partly crystallised if its cations' strongest Bragg peak is over half a perfect crystal's. Glassy ones have 0.15 to 0.4 of it, and some lie between.", "The hybrid's gaps of these glasses can miss those of real films by about 2 eV either way. Silica's is 9.9 eV against a measured 8.9 (Afanas'ev and Stesmans, 2000)."], "this_stack": {"electron_barrier_ev": 2.417, "hole_barrier_ev": 0.465, "r2scan_gap_at_one_k_point_ev": 2.31}, "mean_of_all_stacks": {"electron_barrier_ev": 2.077, "hole_barrier_ev": 0.805, "percent_with_a_gap": 100.0}, "partly_crystallised": true, "strongest_bragg_peak_of_the_cations": 0.597, "mean_atom_of_the_channel_faces": {"bonds_to_insulator_anions": 2.0, "bonds_to_insulator_cations": 0.0, "bonds_along_the_face": 0.0, "share_with_under_four_bonds": 0.0}, "largest_force_left_ev_angstrom": 0.071, "quench_ps": 14.1, "structure_from_learned_potential": {"lattice_angstrom": [[8.708, 4.354, 0.0], [-4.354, 8.708, 0.0], [0.0, 0.0, 28.547]], "sites_fractional": [["Si", 0.0181, 0.0034, 0.4535], ["Si", 0.3047, 0.1003, 0.4581], ["Si", 0.1697, 0.3795, 0.4562], ["Si", 0.512, 0.5225, 0.469], ["Si", 0.3652, 0.7928, 0.459], ["Si", 0.7342, 0.9175, 0.4638], ["Si", 0.5951, 0.1996, 0.4601], ["Si", 0.8851, 0.2952, 0.4553], ["Si", 0.8031, 0.6018, 0.456], ["Si", 0.0815, 0.6907, 0.4537], ["C", 0.2437, 0.2419, 0.418], ["C", 0.3472, 0.9469, 0.4206], ["C", 0.446, 0.6521, 0.4239], ["C", 0.5422, 0.3567, 0.4257], ["C", 0.6534, 0.0504, 0.4222], ["C", 0.7512, 0.7579, 0.4225], ["C", 0.8448, 0.4496, 0.4186], ["C", 0.9503, 0.1496, 0.4181], ["C", 0.0521, 0.8474, 0.4173], ["C", 0.1435, 0.5408, 0.4197], ["Si", 0.0982, 0.1981, 0.3796], ["Si", 0.2011, 0.8993, 0.38], ["Si", 0.2987, 0.596, 0.3826], ["Si", 0.3974, 0.3021, 0.3834], ["Si", 0.5024, 0.9975, 0.383], ["Si", 0.5981, 0.7042, 0.3836], ["Si", 0.6927, 0.4007, 0.3825], ["Si", 0.7986, 0.0993, 0.3811], ["Si", 0.8983, 0.8014, 0.3807], ["Si", 0.9953, 0.4968, 0.3802], ["C", 0.15, 0.05, 0.3432], ["C", 0.45, 0.15, 0.3432], ["C", 0.35, 0.45, 0.3432], ["C", 0.65, 0.55, 0.3432], ["C", 0.55, 0.85, 0.3432], ["C", 0.85, 0.95, 0.3432], ["C", 0.75, 0.25, 0.3432], ["C", 0.05, 0.35, 0.3432], ["C", 0.95, 0.65, 0.3432], ["C", 0.25, 0.75, 0.3432], ["Si", 0.0, 0.0, 0.305], ["Si", 0.3, 0.1, 0.305], ["Si", 0.2, 0.4, 0.305], ["Si", 0.5, 0.5, 0.305], ["Si", 0.4, 0.8, 0.305], ["Si", 0.7, 0.9, 0.305], ["Si", 0.6, 0.2, 0.305], ["Si", 0.9, 0.3, 0.305], ["Si", 0.8, 0.6, 0.305], ["Si", 0.1, 0.7, 0.305], ["C", 0.25, 0.25, 0.2669], ["C", 0.35, 0.95, 0.2669], ["C", 0.45, 0.65, 0.2669], ["C", 0.55, 0.35, 0.2669], ["C", 0.65, 0.05, 0.2669], ["C", 0.75, 0.75, 0.2669], ["C", 0.85, 0.45, 0.2669], ["C", 0.95, 0.15, 0.2669], ["C", 0.05, 0.85, 0.2669], ["C", 0.15, 0.55, 0.2669], ["Si", 0.1, 0.2, 0.2288], ["Si", 0.2, 0.9, 0.2288], ["Si", 0.3, 0.6, 0.2288], ["Si", 0.4, 0.3, 0.2288], ["Si", 0.5, 1.0, 0.2288], ["Si", 0.6, 0.7, 0.2288], ["Si", 0.7, 0.4, 0.2288], ["Si", 0.8, 0.1, 0.2288], ["Si", 0.9, 0.8, 0.2288], ["Si", 1.0, 0.5, 0.2288], ["C", 0.15, 0.05, 0.1907], ["C", 0.45, 0.15, 0.1907], ["C", 0.35, 0.45, 0.1907], ["C", 0.65, 0.55, 0.1907], ["C", 0.55, 0.85, 0.1907], ["C", 0.85, 0.95, 0.1907], ["C", 0.75, 0.25, 0.1907], ["C", 0.05, 0.35, 0.1907], ["C", 0.95, 0.65, 0.1907], ["C", 0.25, 0.75, 0.1907], ["Si", 0.0, 0.0, 0.1525], ["Si", 0.3, 0.1, 0.1525], ["Si", 0.2, 0.4, 0.1525], ["Si", 0.5, 0.5, 0.1525], ["Si", 0.4, 0.8, 0.1525], ["Si", 0.7, 0.9, 0.1525], ["Si", 0.6, 0.2, 0.1525], ["Si", 0.9, 0.3, 0.1525], ["Si", 0.8, 0.6, 0.1525], ["Si", 0.1, 0.7, 0.1525], ["C", 0.25, 0.25, 0.1144], ["C", 0.35, 0.95, 0.1144], ["C", 0.45, 0.65, 0.1144], ["C", 0.55, 0.35, 0.1144], ["C", 0.65, 0.05, 0.1144], ["C", 0.75, 0.75, 0.1144], ["C", 0.85, 0.45, 0.1144], ["C", 0.95, 0.15, 0.1144], ["C", 0.05, 0.85, 0.1144], ["C", 0.15, 0.55, 0.1144], ["Si", 0.1019, 0.199, 0.0783], ["Si", 0.1991, 0.8966, 0.0781], ["Si", 0.2956, 0.5995, 0.076], ["Si", 0.3986, 0.3012, 0.0783], ["Si", 0.5029, 0.9994, 0.0775], ["Si", 0.6044, 0.702, 0.0757], ["Si", 0.7004, 0.4041, 0.0778], ["Si", 0.7971, 0.1018, 0.0779], ["Si", 0.8967, 0.7988, 0.0739], ["Si", 0.0029, 0.502, 0.0742], ["C", 0.1497, 0.0468, 0.0418], ["C", 0.4514, 0.151, 0.042], ["C", 0.3462, 0.4476, 0.0386], ["C", 0.6536, 0.5523, 0.0388], ["C", 0.5561, 0.8529, 0.0357], ["C", 0.8416, 0.9563, 0.0371], ["C", 0.7499, 0.2525, 0.0411], ["C", 0.0576, 0.3452, 0.0383], ["C", 0.9504, 0.6511, 0.0312], ["C", 0.2454, 0.751, 0.0379], ["Si", 0.9968, 0.0109, 0.0053], ["Si", 0.3078, 0.0794, 0.0076], ["Si", 0.214, 0.3672, 0.9992], ["Si", 0.4971, 0.5067, 0.0044], ["Si", 0.3999, 0.7959, 0.0033], ["Si", 0.6916, 0.9332, 0.9954], ["Si", 0.5912, 0.2269, 0.0057], ["Si", 0.904, 0.2914, 0.0053], ["Si", 0.8006, 0.5769, 0.9943], ["Si", 0.0975, 0.7303, 0.9939], ["O", 0.0421, 0.5767, 0.7773], ["N", 0.2935, 0.6953, 0.8405], ["Hf", 0.7893, 0.0999, 0.6333], ["O", 0.5225, 0.4862, 0.6983], ["Hf", 0.9165, 0.7438, 0.771], ["O", 0.3687, 0.1172, 0.5828], ["O", 0.0371, 0.8793, 0.9745], ["N", 0.301, 0.9891, 0.6748], ["O", 0.8477, 0.9401, 0.7637], ["O", 0.5621, 0.8142, 0.8537], ["O", 0.2565, 0.4595, 0.7507], ["O", 0.4433, 0.6504, 0.9763], ["La", 0.1341, 0.0062, 0.5936], ["N", 0.3601, 0.0014, 0.7861], ["N", 0.7377, 0.6272, 0.9424], ["Hf", 0.6432, 0.3136, 0.7234], ["O", 0.6216, 0.2519, 0.653], ["Hf", 0.6421, 0.4542, 0.9109], ["O", 0.2613, 0.2112, 0.9773], ["Hf", 0.0398, 0.3616, 0.5971], ["N", 0.5471, 0.3666, 0.9727], ["O", 0.5451, 0.3663, 0.5713], ["O", 0.104, 0.4519, 0.861], ["O", 0.8308, 0.2606, 0.5905], ["O", 0.0227, 0.3439, 0.4844], ["O", 0.536, 0.4002, 0.7903], ["O", 0.7461, 0.2469, 0.4853], ["O", 0.9035, 0.7537, 0.8401], ["O", 0.1441, 0.2216, 0.5629], ["Hf", 0.293, 0.6638, 0.5601], ["O", 0.2141, 0.7323, 0.4863], ["O", 0.2239, 0.9855, 0.8881], ["O", 0.5971, 0.0179, 0.6143], ["O", 0.4453, 0.4951, 0.885], ["O", 0.8861, 0.3289, 0.7675], ["Hf", 0.6927, 0.6221, 0.6926], ["O", 0.1584, 0.0442, 0.4852], ["O", 0.5724, 0.8062, 0.687], ["O", 0.6638, 0.9179, 0.5146], ["Hf", 0.2385, 0.5631, 0.8943], ["Hf", 0.0921, 0.3701, 0.7963], ["O", 0.3565, 0.943, 0.9769], ["La", 0.5986, 0.9014, 0.7602], ["Hf", 0.4403, 0.1454, 0.6502], ["O", 0.8896, 0.9575, 0.4856], ["Hf", 0.2336, 0.6688, 0.768], ["O", 0.2671, 0.2745, 0.8251], ["O", 0.4213, 0.8263, 0.5102], ["O", 0.3357, 0.3159, 0.637], ["O", 0.2877, 0.3731, 0.4936], ["Hf", 0.5001, 0.9797, 0.5499], ["O", 0.8003, 0.1503, 0.7041], ["Hf", 0.958, 0.3029, 0.6992], ["O", 0.19, 0.4222, 0.9477], ["O", 0.4299, 0.5573, 0.518], ["O", 0.0963, 0.4262, 0.6643], ["O", 0.4455, 0.7042, 0.7665], ["O", 0.0019, 0.1991, 0.8342], ["O", 0.6508, 0.1591, 0.783], ["N", 0.4517, 0.1377, 0.494], ["O", 0.7036, 0.6378, 0.6215], ["O", 0.2604, 0.6838, 0.6968], ["Hf", 0.4403, 0.2073, 0.7993], ["O", 0.954, 0.152, 0.9746], ["O", 0.7849, 0.0118, 0.8524], ["Hf", 0.2094, 0.0178, 0.7378], ["O", 0.3627, 0.8536, 0.5901], ["O", 0.1021, 0.1945, 0.7434], ["O", 0.9029, 0.5165, 0.5871], ["O", 0.6325, 0.0896, 0.9746], ["O", 0.1135, 0.8448, 0.759], ["Hf", 0.6605, 0.0872, 0.8972], ["O", 0.4839, 0.1017, 0.8643], ["Hf", 0.7496, 0.7573, 0.8826], ["O", 0.7247, 0.2745, 0.8972], ["O", 0.2018, 0.4789, 0.5726], ["O", 0.7237, 0.9001, 0.9397], ["O", 0.945, 0.648, 0.4847], ["O", 0.8584, 0.4231, 0.9748], ["Hf", 0.3481, 0.3205, 0.5573], ["O", 0.887, 0.9241, 0.6132], ["O", 0.0062, 0.1716, 0.6449], ["O", 0.1541, 0.6769, 0.9449], ["N", 0.7893, 0.4314, 0.6842], ["Hf", 0.5084, 0.5875, 0.8197], ["O", 0.451, 0.2062, 0.7234], ["O", 0.8917, 0.7124, 0.6875], ["O", 0.6711, 0.558, 0.4877], ["Hf", 0.3898, 0.7973, 0.6577], ["La", 0.1457, 0.1986, 0.8953], ["Hf", 0.3123, 0.479, 0.6797], ["O", 0.6886, 0.5722, 0.854], ["Hf", 0.7072, 0.4225, 0.6075], ["O", 0.7186, 0.6799, 0.7625], ["O", 0.1062, 0.7473, 0.5908], ["Hf", 0.9122, 0.7147, 0.618], ["O", 0.379, 0.6095, 0.6234], ["Hf", 0.3593, 0.9025, 0.8494], ["Hf", 0.8532, 0.124, 0.7934]]}, "structure_after_r2scan": {"lattice_angstrom": [[8.708, 4.354, 0.0], [-4.354, 8.708, 0.0], [0.0, 0.0, 28.547]], "sites_fractional": [["Si", 0.0188, 0.0034, 0.4526], ["Si", 0.3065, 0.1004, 0.4571], ["Si", 0.175, 0.3817, 0.4551], ["Si", 0.5132, 0.5227, 0.4678], ["Si", 0.3678, 0.794, 0.4578], ["Si", 0.7344, 0.9155, 0.4615], ["Si", 0.5973, 0.2002, 0.4586], ["Si", 0.8892, 0.2958, 0.4542], ["Si", 0.8053, 0.602, 0.4543], ["Si", 0.0844, 0.6912, 0.4522], ["C", 0.2453, 0.2427, 0.4172], ["C", 0.3483, 0.9474, 0.4195], ["C", 0.4476, 0.6527, 0.4228], ["C", 0.544, 0.3575, 0.4246], ["C", 0.6542, 0.0498, 0.4209], ["C", 0.7523, 0.7574, 0.421], ["C", 0.8471, 0.4495, 0.4176], ["C", 0.9521, 0.1499, 0.4172], ["C", 0.0534, 0.8479, 0.4164], ["C", 0.1449, 0.5414, 0.4184], ["Si", 0.0996, 0.1986, 0.3795], ["Si", 0.202, 0.8997, 0.3798], ["Si", 0.2997, 0.5968, 0.3824], ["Si", 0.3985, 0.3024, 0.3833], ["Si", 0.5028, 0.9976, 0.3827], ["Si", 0.5989, 0.7037, 0.3832], ["Si", 0.6938, 0.4008, 0.3825], ["Si", 0.7998, 0.0994, 0.381], ["Si", 0.8995, 0.8019, 0.3805], ["Si", 0.9968, 0.4969, 0.3799], ["C", 0.15, 0.05, 0.3432], ["C", 0.45, 0.15, 0.3432], ["C", 0.35, 0.45, 0.3432], ["C", 0.65, 0.55, 0.3432], ["C", 0.55, 0.85, 0.3432], ["C", 0.85, 0.95, 0.3432], ["C", 0.75, 0.25, 0.3432], ["C", 0.05, 0.35, 0.3432], ["C", 0.95, 0.65, 0.3432], ["C", 0.25, 0.75, 0.3432], ["Si", 0.0, 0.0, 0.305], ["Si", 0.3, 0.1, 0.305], ["Si", 0.2, 0.4, 0.305], ["Si", 0.5, 0.5, 0.305], ["Si", 0.4, 0.8, 0.305], ["Si", 0.7, 0.9, 0.305], ["Si", 0.6, 0.2, 0.305], ["Si", 0.9, 0.3, 0.305], ["Si", 0.8, 0.6, 0.305], ["Si", 0.1, 0.7, 0.305], ["C", 0.25, 0.25, 0.2669], ["C", 0.35, 0.95, 0.2669], ["C", 0.45, 0.65, 0.2669], ["C", 0.55, 0.35, 0.2669], ["C", 0.65, 0.05, 0.2669], ["C", 0.75, 0.75, 0.2669], ["C", 0.85, 0.45, 0.2669], ["C", 0.95, 0.15, 0.2669], ["C", 0.05, 0.85, 0.2669], ["C", 0.15, 0.55, 0.2669], ["Si", 0.1, 0.2, 0.2288], ["Si", 0.2, 0.9, 0.2288], ["Si", 0.3, 0.6, 0.2288], ["Si", 0.4, 0.3, 0.2288], ["Si", 0.5, 1.0, 0.2288], ["Si", 0.6, 0.7, 0.2288], ["Si", 0.7, 0.4, 0.2288], ["Si", 0.8, 0.1, 0.2288], ["Si", 0.9, 0.8, 0.2288], ["Si", 1.0, 0.5, 0.2288], ["C", 0.15, 0.05, 0.1907], ["C", 0.45, 0.15, 0.1907], ["C", 0.35, 0.45, 0.1907], ["C", 0.65, 0.55, 0.1907], ["C", 0.55, 0.85, 0.1907], ["C", 0.85, 0.95, 0.1907], ["C", 0.75, 0.25, 0.1907], ["C", 0.05, 0.35, 0.1907], ["C", 0.95, 0.65, 0.1907], ["C", 0.25, 0.75, 0.1907], ["Si", 0.0, 0.0, 0.1525], ["Si", 0.3, 0.1, 0.1525], ["Si", 0.2, 0.4, 0.1525], ["Si", 0.5, 0.5, 0.1525], ["Si", 0.4, 0.8, 0.1525], ["Si", 0.7, 0.9, 0.1525], ["Si", 0.6, 0.2, 0.1525], ["Si", 0.9, 0.3, 0.1525], ["Si", 0.8, 0.6, 0.1525], ["Si", 0.1, 0.7, 0.1525], ["C", 0.25, 0.25, 0.1144], ["C", 0.35, 0.95, 0.1144], ["C", 0.45, 0.65, 0.1144], ["C", 0.55, 0.35, 0.1144], ["C", 0.65, 0.05, 0.1144], ["C", 0.75, 0.75, 0.1144], ["C", 0.85, 0.45, 0.1144], ["C", 0.95, 0.15, 0.1144], ["C", 0.05, 0.85, 0.1144], ["C", 0.15, 0.55, 0.1144], ["Si", 0.1021, 0.1994, 0.0777], ["Si", 0.199, 0.8967, 0.0778], ["Si", 0.2963, 0.5993, 0.0757], ["Si", 0.3988, 0.3009, 0.0779], ["Si", 0.5034, 0.9999, 0.077], ["Si", 0.6045, 0.7016, 0.0754], ["Si", 0.7006, 0.4039, 0.0773], ["Si", 0.7972, 0.1021, 0.0776], ["Si", 0.8976, 0.7994, 0.0739], ["Si", 0.0033, 0.5017, 0.0739], ["C", 0.1497, 0.0468, 0.0414], ["C", 0.4516, 0.1513, 0.0415], ["C", 0.3474, 0.4476, 0.0383], ["C", 0.6535, 0.5522, 0.0384], ["C", 0.5568, 0.853, 0.0351], ["C", 0.8428, 0.9567, 0.0371], ["C", 0.7505, 0.2526, 0.0406], ["C", 0.0576, 0.346, 0.0372], ["C", 0.9525, 0.6513, 0.0314], ["C", 0.2466, 0.7511, 0.0377], ["Si", 0.9972, 0.0109, 0.0044], ["Si", 0.3076, 0.0798, 0.0072], ["Si", 0.2153, 0.3688, 0.9984], ["Si", 0.4977, 0.5056, 0.0031], ["Si", 0.4001, 0.7966, 0.0028], ["Si", 0.694, 0.9335, 0.9954], ["Si", 0.5919, 0.2268, 0.0048], ["Si", 0.9039, 0.2914, 0.0041], ["Si", 0.8031, 0.5791, 0.9951], ["Si", 0.0996, 0.7308, 0.9934], ["O", 0.066, 0.584, 0.7775], ["N", 0.3195, 0.697, 0.8395], ["Hf", 0.8053, 0.1086, 0.6294], ["O", 0.5468, 0.4941, 0.6942], ["Hf", 0.9477, 0.7553, 0.7784], ["O", 0.3832, 0.1245, 0.581], ["O", 0.0376, 0.879, 0.9737], ["N", 0.3202, 0.9927, 0.6731], ["O", 0.8809, 0.951, 0.7654], ["O", 0.5856, 0.8163, 0.8525], ["O", 0.2773, 0.4639, 0.7487], ["O", 0.4426, 0.6508, 0.9748], ["La", 0.1496, 0.0134, 0.5942], ["N", 0.3909, 0.0035, 0.7828], ["N", 0.7438, 0.6328, 0.9433], ["Hf", 0.6645, 0.3225, 0.7201], ["O", 0.6391, 0.261, 0.6487], ["Hf", 0.661, 0.4547, 0.9115], ["O", 0.2605, 0.2113, 0.9768], ["Hf", 0.0525, 0.3686, 0.5953], ["N", 0.5504, 0.3661, 0.9712], ["O", 0.5612, 0.3662, 0.5658], ["O", 0.1384, 0.4575, 0.8592], ["O", 0.8447, 0.2667, 0.5861], ["O", 0.0279, 0.3446, 0.4825], ["O", 0.5582, 0.4065, 0.788], ["O", 0.7492, 0.2468, 0.4827], ["O", 0.9297, 0.7594, 0.8457], ["O", 0.1587, 0.229, 0.5611], ["Hf", 0.3019, 0.6726, 0.5591], ["O", 0.2186, 0.7308, 0.4836], ["O", 0.2446, 0.9874, 0.8832], ["O", 0.6111, 0.0234, 0.6119], ["O", 0.4642, 0.495, 0.885], ["O", 0.9099, 0.3325, 0.7659], ["Hf", 0.7278, 0.6313, 0.6887], ["O", 0.1591, 0.0447, 0.4836], ["O", 0.5988, 0.8125, 0.6851], ["O", 0.6635, 0.9105, 0.5119], ["Hf", 0.2602, 0.5723, 0.8955], ["Hf", 0.1151, 0.3765, 0.7949], ["O", 0.3558, 0.9434, 0.9764], ["La", 0.6281, 0.9067, 0.7578], ["Hf", 0.4594, 0.1527, 0.648], ["O", 0.8883, 0.957, 0.4831], ["Hf", 0.2603, 0.671, 0.767], ["O", 0.2898, 0.2738, 0.8205], ["O", 0.4188, 0.8339, 0.5091], ["O", 0.3578, 0.3248, 0.634], ["O", 0.2969, 0.3818, 0.491], ["Hf", 0.5079, 0.9824, 0.549], ["O", 0.8164, 0.1554, 0.7003], ["Hf", 0.9794, 0.3042, 0.6978], ["O", 0.2034, 0.4262, 0.9466], ["O", 0.4373, 0.5621, 0.5173], ["O", 0.1177, 0.4269, 0.6625], ["O", 0.4752, 0.7059, 0.7665], ["O", 0.0241, 0.2117, 0.835], ["O", 0.675, 0.1638, 0.7809], ["N", 0.4546, 0.1386, 0.4911], ["O", 0.7126, 0.6408, 0.6168], ["O", 0.2885, 0.691, 0.6968], ["Hf", 0.4675, 0.212, 0.7971], ["O", 0.9533, 0.1516, 0.9738], ["O", 0.805, 0.0167, 0.8537], ["Hf", 0.2337, 0.0214, 0.7371], ["O", 0.3784, 0.8588, 0.5898], ["O", 0.1243, 0.1965, 0.7417], ["O", 0.9154, 0.5208, 0.5816], ["O", 0.6331, 0.089, 0.9738], ["O", 0.1409, 0.8478, 0.7594], ["Hf", 0.6771, 0.0895, 0.8977], ["O", 0.5051, 0.1045, 0.8622], ["Hf", 0.7658, 0.761, 0.8845], ["O", 0.7405, 0.276, 0.8953], ["O", 0.2128, 0.4863, 0.5704], ["O", 0.7332, 0.9021, 0.9401], ["O", 0.9468, 0.6492, 0.4825], ["O", 0.8568, 0.4235, 0.9734], ["Hf", 0.3602, 0.3296, 0.5554], ["O", 0.9001, 0.9378, 0.6048], ["O", 0.0196, 0.1781, 0.6415], ["O", 0.1587, 0.6792, 0.9444], ["N", 0.8125, 0.4355, 0.6808], ["Hf", 0.5285, 0.5896, 0.8208], ["O", 0.4741, 0.2113, 0.7207], ["O", 0.9156, 0.7191, 0.6742], ["O", 0.6735, 0.5579, 0.485], ["Hf", 0.4148, 0.8027, 0.6567], ["La", 0.181, 0.2056, 0.8921], ["Hf", 0.3337, 0.4849, 0.678], ["O", 0.7104, 0.5739, 0.8547], ["Hf", 0.7189, 0.4269, 0.6038], ["O", 0.7608, 0.6932, 0.758], ["O", 0.1159, 0.7585, 0.5823], ["Hf", 0.9177, 0.7254, 0.6068], ["O", 0.3897, 0.6162, 0.6217], ["Hf", 0.3843, 0.9053, 0.8466], ["Hf", 0.8749, 0.1325, 0.7958]]}, "definitions": "The barrier for holes is the channel's valence edge less the insulator's, and that for electrons is the insulator's conduction edge less the channel's. By our own rule, the glass's valence edge passes over one filled level for every 20 anions, which in oxides usually puts it 0.2 to 0.7 eV under the highest, and with nitrogen can put it further. Its conduction edge passes over up to as many empty levels that are spread over fewer than ten atoms.", "run_times": ["r²SCAN and HSE06 on the channel's crystal in our DFT code (8 atoms): 9 s on 16 vCPUs (AMD EPYC).", "melt, quench and vibrations of the glass with PET-MAD, 6 runs (100 atoms): 1,601 to 2,308 s each on 4 vCPUs (AMD EPYC).", "r²SCAN relaxation of the glass in our DFT code, 6 runs (100 atoms): 247 to 992 s each on 16 vCPUs (Intel Xeon).", "levels of the glass in our DFT code, once with HSE06 and twice with dielectric-dependent PBE0, 6 runs (100 atoms): 444 to 2,434 s each on 16 vCPUs (AMD EPYC, Intel Xeon).", "melt and quench of the insulator on the channel with PET-MAD, 10 runs (229 atoms): 585 to 1,123 s each on 16 vCPUs (AMD EPYC, Intel Xeon).", "r²SCAN relaxation of the stack in our DFT code, 10 runs (229 atoms): 126 to 320 s each on 16 vCPUs (AMD EPYC, Intel Xeon)."]}